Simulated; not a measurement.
{"formula": "Ag2Mn3S6", "space_group": "C2/m", "property": "magnetic moments under pressure", "method": {"name": "r²SCAN, from cells of slightly less and more volume with the shape and atoms relaxed, at 0 K", "program": "dft", "known_error": "In our tests of r²SCAN on three strongly magnetic metals, the net moment's fall with pressure was within 12% of the measured one in two of them, but three times too small in YFe₂, and in 29 crystals whose d ln m/d ln V was 1 or more, another meta-GGA found no magnetic order in half, and typically differed by a factor of two in the rest."}, "notes": ["The remaining notes are on the crystal's structure and ground state.", "Without a U, r²SCAN can turn an insulating sulfide or selenide with moments into a metal, as r²SCAN did GaV₄S₈ in our tests, though most such metals had no gap in HSE06 either.", "r²SCAN can give a metal moments that are too large, or that the real one lacks, and can choose the wrong order."], "structure": {"cell": {"a": 6.22, "b": 10.388, "c": 6.614, "beta": 104.54}, "sites": [["Ag", "4g", 0, 0.1653, 0], ["Mn", "2c", 0, 0, 0.5], ["Mn", "4h", 0, 0.3322, 0.5], ["S", "4i", 0.2775, 0, 0.3038], ["S", "8j", 0.2048, 0.1673, 0.7162]], "relaxed_in": "r²SCAN", "starting_structure": "a calculated one from the Alexandria database"}, "values": {"log_moment_slope_with_log_volume": 0.06, "hydrostatic_bulk_modulus_GPa": 42.2}, "ground_state": {"method": "r²SCAN", "program": "dft", "energy_above_hull_meV_per_atom": 14, "magnetic_order": "ferromagnetic"}, "notes_on_the_results": {"notes": ["With 2% less and more volume (steps of 0.02 in ln V), and the shape and atoms relaxed, in the same magnetic order, the pressure changes by +0.94 and −0.75 GPa, which is a bulk modulus of 42.2 GPa. Each 1% of volume changes a by 0.42%, b by 0.07% and c by 0.30%, and the angles too.", "The integral of the spin density's size, which is 1.16 μB per atom, changes by −0.14% when squeezed and by +0.09% when stretched, so d ln m/d ln V is 0.06. The net moment doesn't change."]}, "run_times": {"this_property": ["r²SCAN relaxation in a fixed cell, 7 runs (11 atoms, 448 k-points, spin-polarised): from 24 s (3 steps) to 68 s (5 steps) on 16 vCPUs, summing to 5.0 min."]}}